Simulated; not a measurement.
{"formula": "Na4ThS4", "space_group": "C2/m", "property": "relaxed structure and formation energy", "method": {"name": "r²SCAN+rVV10", "program": "our DFT code"}, "notes": ["A learned potential took the relaxation's first steps, and DFT finished it. No distortion of lower symmetry was looked for, except any that an order of spins or orbitals brings, so the crystal may be unstable against one.", "The values with spin–orbit coupling rest on a further run, with no atom moved. All the others leave it out. In our tests on ThN and ThTe, the coupling raised the formation energy by 0.01 eV per atom in our DFT code, but by 0.06 and 0.03 in VASP.", "The hull is built from a list of measured and predicted phases of these elements, in the same method. Most of those were relaxed by a learned potential and then loosely by DFT, which in a few left the potential's cell as it was.", "In our tests the cohesive energies of Th to Cm missed by up to 1 eV per atom.", "A label such as Na1 counts that element's sites, in the structure's order.", "The formation energy is relative to bcc Na, fcc Th and orthorhombic S₈.", "Our list of phases has no other structure of this formula, so none was compared.", "Thorium has no stable isotope, so this crystal is radioactive.", "The gap in r²SCAN+rVV10 is typically 20 to 30% too narrow, by our tests."], "values": {"formation_energy_eV_per_atom": -1.649, "energy_above_hull_meV_per_atom": 49, "cohesive_energy_eV_per_atom": 4.23, "band_gap_eV": 2.99, "gap_is_direct": false, "least_direct_gap_eV": 3.01, "density_g_per_cm3": 3.18, "volume_Å3_per_atom": 26.27, "magnetic_order": "none", "formation_energy_with_spin_orbit_eV_per_atom": -1.649, "band_gap_with_spin_orbit_eV": 2.98, "least_direct_gap_with_spin_orbit_eV": 3.0, "dimensions_of_bonding": 3, "is_polar": false, "nearest_neighbours_Å": {"Na–S": 2.74, "Th–S": 2.76}, "neighbours": {"Na1": "5 S (2 at 2.81, 1 at 2.84 and 2 at 2.97 Å) [NaS₅ square pyramid]", "Na2": "4 S (1 at 2.74, 2 at 2.75 and 1 at 2.76 Å) [NaS₄, with angles of 92, 98, 105 and 154°]", "Th": "6 S (2 at 2.76 and 4 at 2.83 Å) [ThS₆ octahedron, angles 86 to 94°]", "S1": "5 Na (1 at 2.74, 2 at 2.75 and 2 at 2.81 Å) and 1 Th at 2.76 Å", "S2": "4 Na (1 at 2.76, 1 at 2.84 and 2 at 2.97 Å) and 2 Th at 2.83 Å"}, "shortest_distances_of_other_pairs_Å": {"Na–Na": 3.35, "Na–Th": 3.89}, "lowest_mixture_of_other_formulas": [{"formula": "Na2ThS3", "space_group": "C2/m", "share_of_atoms": 0.667, "formation_energy_eV_per_atom": -1.911, "structure_is_by_analogy": true}, {"formula": "Na2S", "space_group": "Fm-3m", "share_of_atoms": 0.333, "formation_energy_eV_per_atom": -1.271, "structure_is_from": "the Materials Project"}], "energy_above_that_mixture_meV_per_atom": 49}, "structure": {"cell": {"a": 13.54, "b": 4.158, "c": 9.911, "beta": 122.08}, "sites": [["Na", "4i", 0.2035, 0, 0.8183], ["Na", "4i", 0.3622, 0, 0.6089], ["Th", "2a", 0, 0, 0], ["S", "4i", 0.212, 0, 0.2848], ["S", "4i", 0.4207, 0, 0.1134]], "relaxed_in": "r²SCAN+rVV10", "before_relaxation": {"source": "a calculated one from the Alexandria database", "space_group": "C2/m", "cell": {"a": 13.772, "b": 4.186, "c": 9.983, "beta": 122.13}, "sites": [["Na", "4i", 0.2057, 0, 0.8211], ["Na", "4i", 0.3611, 0, 0.6086], ["Th", "2a", 0, 0, 0], ["S", "4i", 0.211, 0, 0.2827], ["S", "4i", 0.4233, 0, 0.1138]]}}, "notes_on_the_results": {"notes": ["Through its 5 S, Na1 shares edges with 5 Na and 3 Th, and corners with 7 Na (Na–S–Na 102 to 178°) and 2 Th. Through its 4 S, Na2 shares edges with 3 Na and 2 Th, and corners with 9 Na (Na–S–Na 98 to 178°) and 1 Th. Through its 6 S, Th shares edges with 10 Na and 2 Th, and corners with 6 Na.", "No moments survive from a start with parallel spins.", "The band gap is indirect, from the zone-boundary point k = (1, 0, −0.5) to the zone-boundary point k = (1, 0, 0). The least direct gap lies at the zone-boundary point k = (1, 0, −0.5). Here k is in the reciprocal axes of the conventional cell."], "on_the_method": {"known_error": "On compounds with a large volume per atom in our tests, it missed measured formation enthalpies by 0.06 eV per atom and volumes by 1.7% on average. Its competing phases and elements may have used any of our builds. Put on one zero, their energies agreed within 0.13 meV per atom in nine of ten, but about one magnetic run in fifty ended in another state."}}, "run_times": {"relaxation_and_ground_state": ["The learned potential PET-MAD, first guess at the structure, which DFT may not use (9 atoms): 11 s on 4 vCPUs (Intel Xeon).", "Our DFT code, r²SCAN+rVV10 single point, 3 runs (9 atoms): from 7 s (30 k-points) to 17 s (180 k-points) on 4 vCPUs (Intel Xeon), summing to 39 s.", "Our DFT code, r²SCAN+rVV10 relaxation (9 atoms, 48 k-points, 5 steps): 6 s on 16 vCPUs (Intel Xeon).", "Our DFT code, r²SCAN+rVV10 single point with band energies (9 atoms, 48 k-points, bands at 90 k-points): 6 s on 16 vCPUs (Intel Xeon).", "Our DFT code, r²SCAN+rVV10 single point with band energies (9 atoms, 48 k-points, bands at 26 k-points): 13 s on 4 vCPUs (Intel Xeon).", "Our DFT code, r²SCAN+rVV10+SOC single point with band energies (9 atoms, 30 k-points, bands at 10 k-points): 8 s on 16 vCPUs (Intel Xeon).", "Together these used 9.5 vCPU-minutes."]}}